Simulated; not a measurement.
{"formula": "SnS2", "space_group": "Fd-3m", "property": "point defect", "of": {"defect": "O on S's site"}, "method": {"name": "r²SCAN supercell at one k-point, searched from several starting structures in PBEsol, corrected for its size, and set against HSE06's band edges", "program": "VASP 6.6.1, with our DFT code for the band edges and the permittivity, and pydefect 0.10.1 for the correction", "known_error": "This sort of defect wasn't checked systematically, but donors' levels deeper than 0.1 eV were 0.4 eV from measured ones on average, and anion vacancies' 0.6 eV, and localised holes were up to 0.8 eV too deep; formation energies were 0.5 eV off for Schottky and Frenkel pairs, nearly all in halides, and a like calculation of neutral oxygen vacancies was 0.8 eV off."}, "notes": ["O₂ is taken as no richer than at 1000 K and 1 bar, and all else is at 0 K.", "The remaining notes are on the crystal's structure and ground state.", "The gap in r²SCAN is typically 20 to 30% too narrow, by our tests."], "caution": "Some of these results are doubtful; see the notes after them.", "values": {"host_band_gap_eV": 2.08, "stable_charges": [2, 1, 0], "transition_levels": [{"charges": "+2/+1", "above_valence_band_eV": 0.18, "below_conduction_band_eV": 1.9}, {"charges": "+1/0", "above_valence_band_eV": 0.23, "below_conduction_band_eV": 1.84, "kind": "hole localised at the defect"}], "formation_energy_with_fermi_level_at_valence_band_top_eV": {"+2": 0.28, "+1": 0.45, "0": 0.69, "-1": 3.19, "-2": 5.82}, "formation_energy_with_fermi_level_in_mid_gap_eV": 0.69, "growth_for_these_energies": {"favours_the_defect": "most", "chemical_potentials_from_elements_at_0_K_eV": {"O": -2.07, "S": 0.0}, "in_equilibrium_with": ["solid SnO₂ from the Materials Project"]}, "unpaired_electrons": {"+2": 0, "+1": 1, "0": 0}, "capture_of_a_carrier": {"charge_before": 1, "captures": "electron", "zero_phonon_line_eV": 1.84, "relaxation_energy_eV": 0.5, "mean_phonon_energy_meV": 27, "huang_rhys_factor": 18.7, "classical_barrier_to_nonradiative_capture_eV": 0.91, "emission_peak_if_radiative_eV": 1.35, "emission_width_at_300_K_eV": 0.39}}, "structure": {"origin_choice": 2, "cell": {"a": 10.44}, "sites": [["Sn", "16c", 0, 0, 0], ["S", "32e", 0.2469, 0.2469, 0.2469]], "relaxed_in": "r²SCAN", "starting_structure": "a calculated one from the Materials Project"}, "ground_state": {"method": "r²SCAN", "program": "our DFT code", "energy_above_hull_meV_per_atom": 0, "magnetic_order": "none"}, "notes_on_the_results": {"notes": ["Charges from +2 to −2 were calculated, in a supercell of 48 atoms whose images lie 10.4 Å apart. There, at one mean-value k-point, away from Γ, VASP relaxed 14 defect structures with PBEsol, and then, with r²SCAN, the best at each charge that the defect held. A relaxation stops, often at its first step in the second functional, once it is predicted to gain under 4 meV more in the first or 8 meV in the second, and that gain is counted. One that runs out of steps may have up to 50 meV left. The size correction (after Kumagai and Oba) uses a static permittivity of 12.6.", "Aligned by the mean electrostatic potential, HSE06's valence-band top lies 0.36 eV below r²SCAN's, and its conduction-band bottom 0.18 eV above r²SCAN's, whose gap is 1.54 eV with the supercell's settings. These values leave out spin–orbit coupling, which hardly changes the ground state's gap. Unless it is said below, a deep level stays put while those edges move, so its depth changes by that edge's shift.", "At the level (+1/0) the hole is localised on a pair of S that were 3.56 Å apart. Its energy is taken from the orbital that it empties, in the distorted cell with that orbital filled, since r²SCAN would spread it out, and moves with the valence-band top from r²SCAN to HSE06. No negative state was found to be stable in the gap (though the crossing (0/−1) lies only 0.43 eV inside the conduction band).", "At a charge of 0, it has 3 Sn at 2.18 Å, where S had 3 Sn at 2.58 Å, and lies 0.6 Å off the site. At a charge of +2, it has 1 S at 1.70 Å and 2 Sn at 2.18 Å, where S had 3 Sn at 2.58 Å (of which 1 Sn is now 3.88 Å away), and lies 2.3 Å off the site. At a charge of +1 the defect has the localised hole. It is shared by two S, which close from 3.56 to 3.31 Å and hold 35% of its orbital each.", "At a charge of +1 the defect can capture an electron from the conduction-band bottom, which frees 1.84 eV. The atoms then move, by 3.0 amu^½ Å in mass-weighted distance, and give 0.50 eV to phonons, so the emission peaks at 1.35 eV. Of that relaxation, 0.12 eV is the correction for the cell's size, mostly for the ions' polarisation beyond it. The motion and its forces are only those within the cell. By the forces that set off that motion, the phonons' mean energy is 27 meV, and so the Huang–Rhys factor is 19. That makes the band 0.27 eV wide at half its height in the cold, and 0.39 eV at 300 K. The two states' parabolas cross 0.91 eV up, which is the classical barrier to capture without light. Any error in HSE06's gap passes into these energies. Stiff modes rule the phonons' mean energy, so the Huang–Rhys factor is a lower bound. In our tests in GaN, this method's emission peaks were 0.15 to 0.9 eV too low.", "That near the valence-band top, and at so high a charge, (+2/+1) may not lie in the gap at all, given the error of the correction for the cell's size.", "At a charge of −1 and −2, where it isn't stable, the last carriers may be the band's own, which only so small a cell holds near the defect. The charge +1 is stable by only 0.03 eV, which is within this method's error, so it may not be stable at all. At a charge of +2 it has moved so far that it is really an interstitial beside a vacancy. An electron that might trap itself beside it wasn't sought. Only the nearest neighbours are listed, so longer bonds may be left out.", "Another form of this crystal is 4 meV per atom lower, so this one may be unstable to a distortion that this supercell can't hold."]}, "run_times": {"this_property": ["Our DFT code, HSE06 single point (12 atoms, 3×3×3 k-mesh): 15 s on 16 vCPUs (AMD EPYC).", "Our DFT code, HSE06 single point with band energies (12 atoms, 3×3×3 k-mesh, bands at 1 k-point): 16 s on 16 vCPUs (AMD EPYC).", "Our DFT code, r²SCAN single point with band energies (12 atoms, 4×4×4 k-mesh, bands at 4 k-points): 7 s on 4 vCPUs (Intel Xeon 6975P-C).", "Our DFT code, r²SCAN DFPT Γ-point phonons, permittivity and Born charges with their ground state (12 atoms, 4×4×4 k-mesh, further k-points of its own for the field's response): 62 s on 4 vCPUs (Intel Xeon 6975P-C).", "pydefect, finite-size charge corrections, 22 runs: 2 to 4 s each on 4 vCPUs, summing to 59 s.", "Its runs, timed or not, include those on the perfect crystal, and any on an element, but not those behind its hull of competing phases."]}}